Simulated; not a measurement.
{"what": "The passage of one Hf atom through monolayer 1T-TiS₂ with one S vacancy in the upper face.", "series": ["Metals through monolayer 1T-TiS₂ with one S vacancy in the upper face (the metal changes)", "Hf through openings in monolayer 1T-TiS₂ (the opening changes)", "Hf through sheets with one chalcogen vacancy in the upper face (the sheet changes)"], "method": "Plane-wave PAW DFT in our DFT code, with a smooth cutoff about 360 eV, Gaussian smearing of 0.05 eV, a dipole correction and a search for lower electronic states at each minimum and top. Structures, and every value that names no other method, are from r²SCAN+rVV10 on a shifted 2×2 k-mesh, at its own lattice constant. The values of HSE06+rVV10, rev-vdW-DF2, RPBE are single points at those structures, and not their own minima or saddles. HSE06's rVV10 has our DFT code's own fitted damping. RPBE has no dispersion. Each value under energies includes the change that r²SCAN+rVV10 gave on a shifted 4×4 k-mesh. The periodic cell is neutral, with one guest, and the sheet free-standing, with no substrate, metal film or field. Energies are static, with no zero-point or thermal terms, and with collinear spin and no spin–orbit coupling.", "search": "The learned potential PET-MAD-S 1.6 proposed the structures: it dropped the atom on up to ten spots of each face (or of one, where they're alike) and put it at 16 random places in the sheet, all within 2.6 Å of the defect's middle, and relaxed 5 ways through, of which 3 had their minima relaxed in DFT. The minima and tops given here were then relaxed in r²SCAN+rVV10, with every atom free and the cell fixed, the tops by a climbing elastic band. The atom was also dropped into the widest channel, and straight over the potential's best landing, in r²SCAN+rVV10 itself. The path is the lowest over all those hops, which may be joined through copies by symmetry. Hops that looked far lower than the highest weren't climbed. No path was tried on which the atom stays behind in place of one of the sheet's, so a lower route may exist. The landings and the path were chosen on the coarser k-mesh. In choosing the deepest minimum, one more within 0.15 eV of the lowest was also compared on the finer one.", "lab_check": "The barriers are unchecked, as we found no measured one for a metal's passage through a known opening. Against related measurements, mostly on supported sheets or bulk crystals, r²SCAN+rVV10 missed two of our marks. Taking a top under the free atom's energy plus 0.3 eV as passable, it gave 4 of 5 reported outcomes (3 of them inferred with DFT's help), but not the only one that was blocked, Au at bilayer silica. For K on graphene it gave a binding 46% (0.46 eV) stronger, and a height just over 7% lower, than those on graphite, against marks of 25% and 7%. It met our marks on 6 bond lengths in graphene's holes (1.2% off on average; 4 are EXAFS fits of N-doped carbon powders) and on adatoms' sites and magnetism (5 of 6 right, but not Co's site).", "known_errors": "The search can miss a lower path or minimum. A second one, with other random starts and twice the effort, moved 5 of 58 random cases' barriers by over 0.1 eV: one down by 0.4 eV (53%), and four up by 8 to 14%. Another learned potential led DFT to a barrier over 0.1 eV lower in 2 of 27 (by 4 to 5%), and to such a deeper minimum in 1 of 28 (by 7% of its binding). Cells about twice as large moved 10 barriers by 0.05 eV on average (1.5% of their mean, but 45% of the smallest), and their binding energies by up to 7%, though the cases that depend most on the k-mesh weren't among them. In 4 cases VASP, on the same structures, differed by up to 0.02 eV in the barrier (at most 8%) and up to 0.13 eV in the binding energy (29% of that one).", "definitions": "A minimum counts if the guest has pulled none of the sheet's atoms from its place and lies within 3.4 Å of the defect's axis, or else only where no other was found. A landing is the lowest such one that an atom dropped from that side relaxed into, which can lie within the sheet, or at which the proposed paths stopped at over 1.9 Å from the middle on that side, if the way from there has the same top. A barrier is the path's top over that landing, so it leaves out the energy to get away again afterwards. The binding energy is the free atom's and the empty sheet's, less that of the deepest minimum that counts, which needn't lie on the path. A height is over the sheet's middle plane, as that lies about the atom. The solid metal is hcp Hf.", "doubts": ["Some of these results are doubtful; see the notes after them."], "empty_sheet": {"cell": "Ti16S31", "unstrained_lattice_constant_A": 3.411, "faces_are_alike": false, "widest_straight_channel_radius_to_the_nuclei_A": 1.9, "cell_moment_muB": {"r²SCAN+rVV10": 1.98, "HSE06+rVV10": 2.0, "rev-vdW-DF2": 1.12, "RPBE": 1.4}, "work_function_of_the_upper_face_eV": 5.68, "about": "This is the lowest form that was found from starts near the plain cut. One whose atoms have hopped to other sites could be lower.", "largest_move_as_the_opening_relaxed_A": 0.4}, "free_atom_moment_muB": {"r²SCAN+rVV10": 2.0, "HSE06+rVV10": 2.0, "rev-vdW-DF2": 2.0, "RPBE": 2.0}, "outcome": "A trap lies on the path, out of which the atom has to climb about 1.2 eV in r²SCAN+rVV10, more than the barrier from above. On the way from below the atom meets a trap, out of which it has to climb about 1.2 eV in r²SCAN+rVV10, more than the barrier from that side.", "energies": {"barrier_from_above_eV": {"r²SCAN+rVV10": 0.89, "HSE06+rVV10": 0.85, "rev-vdW-DF2": 0.75, "RPBE": 0.85}, "barrier_from_below_eV": {"r²SCAN+rVV10": 0.86, "HSE06+rVV10": 0.7, "rev-vdW-DF2": 0.76, "RPBE": 0.83}, "binding_energy_eV": {"r²SCAN+rVV10": 6.54, "HSE06+rVV10": 6.41, "rev-vdW-DF2": 6.42, "RPBE": 5.8}, "top_over_the_free_atom_eV": {"r²SCAN+rVV10": -5.3, "HSE06+rVV10": -5.33, "rev-vdW-DF2": -5.29, "RPBE": -4.58}, "top_over_the_deepest_minimum_eV": {"r²SCAN+rVV10": 1.24, "HSE06+rVV10": 1.09, "rev-vdW-DF2": 1.12, "RPBE": 1.23}, "deepest_minimum_over_the_solid_metal_eV": {"r²SCAN+rVV10": 0.15}, "top_over_the_solid_metal_eV": {"r²SCAN+rVV10": 1.39}, "deepest_minimum_over_an_adatom_on_the_perfect_sheet_eV": {"r²SCAN+rVV10": 0.16, "HSE06+rVV10": -0.24, "rev-vdW-DF2": 0.25, "RPBE": 0.2}, "top_over_an_adatom_on_the_perfect_sheet_eV": {"r²SCAN+rVV10": 1.39, "HSE06+rVV10": 0.84, "rev-vdW-DF2": 1.37, "RPBE": 1.43}}, "agreement": {"barrier_from_above": "The 4 functionals span 0.14 eV (16% of r²SCAN+rVV10's value), and agree on the sign.", "binding_energy": "The 4 functionals span 0.74 eV (11% of r²SCAN+rVV10's value), and agree on the sign.", "top_over_the_free_atom": "The 4 functionals span 0.75 eV (14% of r²SCAN+rVV10's value), and agree on the sign."}, "landing_from_above": {"height_A": 2.28, "nearest_neighbours_A": {"S": [2.34, 2.39, 2.57, 2.63], "Ti": [2.87, 3.1]}, "guest_hirshfeld_moment_muB": 0.07, "guest_bader_charge_e": 1.7, "sheet_bonds_opened": ["S–Ti from 2.42 to 3.87 Å", "S–Ti from 2.48 to 5.24 Å", "S–Ti from 2.47 to 2.99 Å"], "sheet_bonds_made": ["S–Ti from 4.40 to 2.58 Å"], "largest_move_of_a_sheet_atom_A": 2.63, "cell_moment_muB": {"r²SCAN+rVV10": 4.0, "HSE06+rVV10": 2.0, "rev-vdW-DF2": 2.92, "RPBE": 3.52}, "about_the_moments": "On so coarse a k-mesh a hybrid can give a sheet with little or no gap a false moment.", "work_function_of_the_upper_face_eV": 4.94}, "landing_from_below": {"height_A": -2.44, "nearest_neighbours_A": {"S": [2.31, 2.31, 2.31], "Ti": [3.35, 3.36, 3.36]}, "guest_hirshfeld_moment_muB": 0.64, "guest_bader_charge_e": 1.7, "largest_move_of_a_sheet_atom_A": 0.3, "cell_moment_muB": {"r²SCAN+rVV10": 0.08, "HSE06+rVV10": 0.0, "rev-vdW-DF2": 1.0, "RPBE": 0.71}, "work_function_of_the_upper_face_eV": 5.57}, "deepest_minimum": {"height_A": 1.39, "nearest_neighbours_A": {"S": [2.29, 2.4, 2.52, 2.57], "Ti": [3.04, 3.08, 3.26]}, "guest_hirshfeld_moment_muB": 0.11, "guest_bader_charge_e": 1.9, "sheet_bonds_opened": ["S–Ti from 2.38 to 4.09 Å"], "largest_move_of_a_sheet_atom_A": 1.04, "cell_moment_muB": {"r²SCAN+rVV10": 4.0, "HSE06+rVV10": 4.0, "rev-vdW-DF2": 2.98, "RPBE": 3.55}, "work_function_of_the_upper_face_eV": 5.16}, "top_of_the_path": {"height_A": 0.57, "nearest_neighbours_A": {"S": [2.42, 2.49, 2.55, 2.62, 2.75, 2.83], "Ti": [2.67, 3.12, 3.21, 3.35]}, "guest_hirshfeld_moment_muB": 0.01, "guest_bader_charge_e": 1.86, "sheet_bonds_opened": ["S–Ti from 2.41 to 4.11 Å", "S–Ti from 2.42 to 3.02 Å", "S–Ti from 2.37 to 3.01 Å"], "largest_move_of_a_sheet_atom_A": 1.24, "cell_moment_muB": {"r²SCAN+rVV10": 4.0, "HSE06+rVV10": 4.0, "rev-vdW-DF2": 3.8, "RPBE": 3.98}, "work_function_of_the_upper_face_eV": 5.42, "energy_of_bending_the_sheet_alone_eV": 4.99}, "path": {"about": "From above to below, in r²SCAN+rVV10, without the finer mesh. Energies count from the landing from above, and the images' include the smearing's entropy.", "steps": [{"minimum_eV": 0.0, "height_A": 2.28, "nearest_neighbours_A": {"S": [2.34, 2.39, 2.57, 2.63], "Ti": [2.87, 3.1]}}, {"hop": "climbed", "top_eV": 0.56, "images_height_A": [2.28, 2.53, 1.81, 1.37, 1.39], "images_eV": [0.01, -0.26, 0.57, 0.25, -0.35], "images_cell_moment_muB": [3.9, 4.0, 4.0, 4.0, 4.0], "its_dips_relaxed": [{"minimum_eV": -0.27, "height_A": 2.54, "nearest_neighbours_A": {"S": [2.31, 2.32, 2.32], "Ti": [3.16, 3.33, 3.33]}}]}, {"minimum_eV": -0.34, "height_A": 1.39, "nearest_neighbours_A": {"S": [2.29, 2.41, 2.52, 2.57], "Ti": [3.05, 3.08, 3.26]}}, {"hop": "climbed", "top_eV": 0.49, "images_height_A": [1.39, 1.3, 1.06, 0.93, 1.15], "images_eV": [-0.35, 0.03, 0.49, 0.4, 0.37], "images_cell_moment_muB": [4.0, 4.0, 4.0, 4.0, 4.0]}, {"minimum_eV": 0.36, "height_A": 1.15, "nearest_neighbours_A": {"S": [2.38, 2.38, 2.51, 2.52, 2.67], "Ti": [2.98, 3.0, 3.28]}}, {"hop": "climbed", "top_eV": 0.88, "images_height_A": [1.15, 0.55, 0.57, 0.06, -0.45, -1.15, -1.33, -1.37, -1.2], "images_eV": [0.37, 0.39, 0.88, 0.76, 0.81, 0.3, 0.27, 0.34, 0.06], "images_cell_moment_muB": [4.0, 4.0, 4.0, 2.0, 3.9, 4.0, 4.0, 4.0, 4.0], "its_dips_relaxed": [{"minimum_eV": 0.63, "height_A": -0.32, "nearest_neighbours_A": {"S": [2.29, 2.52, 2.54, 2.58, 2.64], "Ti": [2.86, 2.87, 2.98, 3.53]}}, {"minimum_eV": 0.19, "height_A": -1.3, "nearest_neighbours_A": {"S": [2.38, 2.41, 2.45, 2.46, 2.62], "Ti": [2.97, 3.25, 3.33]}}]}, {"minimum_eV": 0.07, "height_A": -1.2, "nearest_neighbours_A": {"S": [2.38, 2.42, 2.46, 2.48, 2.68], "Ti": [2.81, 3.29, 3.38]}}, {"hop": "climbed", "top_eV": 0.87, "images_height_A": [-1.2, -1.03, -1.45, -1.71, -1.54, -1.77, -2.25, -2.22, -2.44], "images_eV": [0.06, 0.41, 0.76, 0.04, -0.35, 0.07, 0.88, 0.58, 0.03], "images_cell_moment_muB": [4.0, 4.0, 4.0, 4.0, 4.0, 0.0, 0.0, 2.0, 0.0], "its_dips_relaxed": [{"minimum_eV": -0.34, "height_A": -1.54, "nearest_neighbours_A": {"S": [2.29, 2.41, 2.53, 2.57], "Ti": [3.04, 3.08, 3.25]}}]}, {"minimum_eV": 0.02, "height_A": -2.44, "nearest_neighbours_A": {"S": [2.31, 2.31, 2.31], "Ti": [3.35, 3.36, 3.36]}}], "crosses_this_far_from_the_axis_A": 1.1, "higher_paths_tops_eV": [0.91, 0.92]}, "structures": {"about": "Cartesian positions in Å, from r²SCAN+rVV10, of the guest and of 24 of the sheet's atoms about its way.", "cell": [[13.645, 0.0, 0.0], [-6.822, 11.817, 0.0], [0.0, 0.0, 17.0]], "empty": ["Ti -1.99 1.11 -0.25", "S -1.68 -0.97 -1.39", "Ti -3.43 4.00 0.07", "S -1.72 2.87 1.35", "S -3.55 2.06 -1.51", "Ti -0.02 -2.27 -0.25", "S 1.62 -2.92 1.35", "S 0.01 -4.10 -1.51", "Ti 2.00 1.15 -0.21", "S 3.35 0.04 1.37", "S 1.65 -0.95 -1.35", "Ti 0.01 3.92 -0.02", "S 1.71 2.89 1.37", "S 0.00 1.90 -1.35", "S -1.72 4.93 -1.38", "Ti 3.41 -1.94 -0.01", "Ti 5.22 0.99 0.05", "S 5.14 -0.98 -1.38", "Ti 3.46 4.02 0.05", "S 3.56 2.05 -1.51", "S 1.72 4.94 -1.39", "S -3.34 0.03 1.36", "Ti -3.42 -1.97 0.00", "S -1.64 -2.91 1.36"], "landing_from_above": ["Hf -0.71 1.31 2.18", "Ti -1.82 1.13 -0.45", "S -1.56 -1.01 -1.33", "Ti -3.45 4.05 -0.29", "S -1.84 3.17 1.19", "S -3.54 2.06 -1.65", "Ti 0.13 -2.17 -0.02", "S 1.91 -3.11 1.32", "S 0.00 -4.00 -1.43", "Ti 1.39 1.04 -0.08", "S 0.79 -0.45 1.78", "S 1.81 -0.97 -1.30", "Ti 0.01 4.10 -0.11", "S 1.33 2.77 1.62", "S 0.02 2.06 -1.60", "S -1.64 4.98 -1.59", "Ti 3.50 -2.32 -0.26", "Ti 5.45 1.13 -0.04", "S 5.16 -0.91 -1.28", "Ti 3.59 4.01 0.10", "S 3.38 1.87 -1.04", "S 1.84 4.95 -1.31", "S -2.97 0.18 1.49", "Ti -3.31 -2.02 0.11", "S -1.56 -2.94 1.50"], "landing_from_below": ["Hf 0.00 0.01 -2.52", "Ti -2.06 1.20 -0.15", "S -1.78 -1.03 -1.45", "Ti -3.46 4.05 0.04", "S -1.68 2.90 1.33", "S -3.57 2.05 -1.51", "Ti 0.00 -2.39 -0.17", "S 1.66 -2.91 1.34", "S 0.00 -4.13 -1.53", "Ti 2.06 1.20 -0.15", "S 3.34 0.01 1.34", "S 1.78 -1.03 -1.45", "Ti 0.00 4.21 0.04", "S 1.68 2.90 1.33", "S 0.00 2.05 -1.45", "S -1.72 4.96 -1.41", "Ti 3.58 -2.11 0.06", "Ti 5.23 0.98 0.06", "S 5.15 -1.01 -1.38", "Ti 3.46 4.05 0.04", "S 3.57 2.05 -1.51", "S 1.72 4.96 -1.41", "S -3.34 0.01 1.34", "Ti -3.58 -2.11 0.06", "S -1.66 -2.91 1.34"], "deepest_minimum": ["Hf 0.87 -1.38 1.39", "Ti -2.02 1.20 -0.42", "S -2.05 -0.72 -1.86", "Ti -3.40 3.98 0.06", "S -1.63 2.83 1.26", "S -3.67 2.12 -1.56", "Ti -0.72 -2.36 -1.01", "S 2.05 -3.29 1.85", "S 0.14 -4.36 -1.60", "Ti 1.85 1.26 -0.25", "S 3.04 0.00 1.53", "S 1.36 -1.14 -0.95", "Ti 0.03 4.01 -0.13", "S 1.66 2.92 1.34", "S 0.02 1.94 -1.52", "S -1.71 4.96 -1.46", "Ti 3.61 -2.13 0.19", "Ti 5.12 1.00 0.19", "S 5.05 -0.97 -1.24", "Ti 3.47 4.03 0.08", "S 3.55 2.03 -1.45", "S 1.81 4.99 -1.44", "S -3.29 0.11 1.27", "Ti -3.62 -1.77 -0.09", "S -1.36 -2.54 1.21"], "top_of_the_path": ["Hf 0.45 0.93 0.34", "Ti -2.64 1.11 0.72", "S -1.50 -0.56 -0.35", "Ti -3.48 4.05 -0.09", "S -1.18 2.71 1.35", "S -3.52 1.85 -1.20", "Ti 0.04 -2.40 0.13", "S 1.74 -2.99 1.53", "S -0.01 -4.06 -1.34", "Ti 2.58 0.92 -1.28", "S 3.01 0.14 1.00", "S 1.38 -1.12 -1.38", "Ti 0.17 4.03 -0.42", "S 1.90 2.87 0.90", "S 0.46 1.98 -1.84", "S -1.74 4.84 -1.54", "Ti 3.39 -2.06 -0.05", "Ti 5.22 1.12 -0.01", "S 4.93 -0.86 -1.47", "Ti 3.54 4.06 -0.25", "S 4.05 2.44 -1.98", "S 1.86 5.09 -1.66", "S -3.96 -0.19 2.01", "Ti -3.66 -2.04 0.41", "S -1.70 -3.02 1.62"]}, "notes_on_the_results": {"doubts": ["At the landing from above the guest has pulled one of the sheet's atoms from its place, so the opening has changed."]}, "run_times": ["relaxation with r²SCAN+rVV10 in our DFT code (3 atoms): 6 s on 8 vCPUs (AMD EPYC).", "starting structures, relaxed by the learned potential PET-MAD-S 1.6 (47 atoms): 35 s on 4 vCPUs (AMD EPYC).", "r²SCAN+rVV10 relaxations in our DFT code, with searches for lower electronic states, 43 runs (47 to 48 atoms): 149 to 1,999 s each on 16 vCPUs (AMD EPYC, Intel Xeon).", "a search for resting places and paths, by the learned potential PET-MAD-S 1.6 (48 atoms): 1,036 s on 8 vCPUs (AMD EPYC).", "r²SCAN+rVV10 climbing elastic band in our DFT code, with a search for lower electronic states at its top, 16 runs (48 atoms): 631 to 4,917 s each on 16 vCPUs (AMD EPYC, Intel Xeon).", "single points in our DFT code, with searches for lower electronic states, by r²SCAN+rVV10, rev-vdW-DF2, RPBE, 7 runs (1 to 48 atoms): 107 to 1,599 s each on 16 vCPUs (AMD EPYC, AMD EPYC 9755, Intel Xeon).", "HSE06+rVV10 single point in our DFT code, started from r²SCAN+rVV10's, with searches for lower electronic states, 5 runs (1 to 48 atoms): 18 to 80 s each on one H100.", "single points in our DFT code, with searches for lower electronic states, by r²SCAN+rVV10 (47 atoms): 172 s on 16 vCPUs (AMD EPYC).", "HSE06+rVV10 single point in our DFT code, started from r²SCAN+rVV10's, with searches for lower electronic states (47 atoms): 37 s on one H200.", "r²SCAN+rVV10 relaxation of the solid metal in our DFT code (2 atoms): 23 s on 8 vCPUs (AMD EPYC)."]}